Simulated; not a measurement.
{"formula": "La3Ag2Au4", "space_group": "C2/m", "property": "relaxed structure and formation energy", "method": {"name": "r²SCAN", "program": "our DFT code", "known_error": "On alloys and other crystals with few anions or none in our tests, it missed measured formation enthalpies by 0.05 eV per atom and volumes by 1.5% on average. Its competing phases and elements may have used any of our builds. Put on one zero, their energies agreed within 0.13 meV per atom in nine of ten, but about one magnetic run in fifty ended in another state."}, "notes": ["A learned potential took the relaxation's first steps, and DFT finished it. No distortion of lower symmetry was looked for, except any that an order of spins or orbitals brings, so the crystal may be unstable against one.", "The values with spin–orbit coupling rest on a further run, with no atom moved. All the others leave it out. In our tests on six compounds, our DFT code and VASP differed by 0.01 eV per atom on average in the coupling's effect on the formation energy.", "The hull is built from a list of measured and predicted phases of these elements, in the same method. Most of those were relaxed by a learned potential and then loosely by DFT, which in a few left the potential's cell as it was.", "In our tests the cohesive energies of 22 transition metals missed by 0.4 eV per atom on average, and a compound carries its elements' errors in proportion.", "The states at the Fermi level are averaged over about 0.1 eV.", "A label such as La1 counts that element's sites, in the structure's order.", "The formation energy is relative to double hcp La, fcc Ag and fcc Au.", "Our list of phases has no other structure of this formula, so none was compared."], "structure": {"cell": {"a": 11.184, "b": 4.724, "c": 9.091, "beta": 114.14}, "sites": [["La", "2a", 0, 0, 0], ["La", "4i", 0.3401, 0, 0.3244], ["Ag", "4i", 0.3763, 0, 0.7103], ["Au", "4i", 0.0643, 0, 0.3958], ["Au", "4i", 0.2808, 0, 0.9424]], "relaxed_in": "r²SCAN", "before_relaxation": {"source": "a calculated one from the Alexandria database", "space_group": "C2/m", "cell": {"a": 11.105, "b": 4.81, "c": 9.141, "beta": 115.03}, "sites": [["La", "2a", 0, 0, 0], ["La", "4i", 0.3428, 0, 0.3215], ["Ag", "4i", 0.3696, 0, 0.7035], ["Au", "4i", 0.0676, 0, 0.3978], ["Au", "4i", 0.2798, 0, 0.9425]]}}, "values": {"formation_energy_eV_per_atom": -0.711, "energy_above_hull_meV_per_atom": 8, "cohesive_energy_eV_per_atom": 4.18, "band_gap_eV": 0.0, "states_at_fermi_level_per_eV_per_atom": 0.76, "unenhanced_sommerfeld_coefficient_mJ_per_K2_per_mol_of_atoms": 1.8, "density_g_per_cm3": 10.76, "volume_Å3_per_atom": 24.35, "magnetic_order": "none", "formation_energy_with_spin_orbit_eV_per_atom": -0.724, "band_gap_with_spin_orbit_eV": 0.0, "states_at_fermi_level_with_spin_orbit_per_eV_per_atom": 0.74, "dimensions_of_bonding": 3, "is_polar": false, "nearest_neighbours_Å": {"Ag–Au": 2.73, "La–Au": 3.26}, "neighbours": {"La1": "8 Au (4 at 3.29, 2 at 3.37 and 2 at 3.39 Å), 4 Ag at 3.38 Å and 2 La at 3.74 Å", "La2": "8 Au (3 at 3.26, 4 at 3.31 and 1 at 3.40 Å), 4 Ag (2 at 3.30, 1 at 3.31 and 1 at 3.36 Å) and 2 La at 3.69 and 3.74 Å", "Ag": "4 Au (3 at 2.73 and 1 at 3.49 Å) and 6 La at 3.30 to 3.38 Å", "Au1": "3 Ag (2 at 2.73 and 1 at 3.49 Å), 1 Au at 2.81 Å and 6 La (4 at 3.31, 1 at 3.37 and 1 at 3.40 Å)", "Au2": "1 Ag at 2.73 Å, 2 Au at 2.78 Å and 6 La (3 at 3.26, 2 at 3.29 and 1 at 3.39 Å)"}, "lowest_mixture_of_other_formulas": [{"formula": "La3AgAu5", "space_group": "Cmcm", "share_of_atoms": 0.5, "formation_energy_eV_per_atom": -0.803, "structure_is_by_analogy": true}, {"formula": "LaAgAu", "space_group": "P-62m", "share_of_atoms": 0.5, "formation_energy_eV_per_atom": -0.636, "structure_is_from": "our own calculations"}], "energy_above_that_mixture_meV_per_atom": 8}, "notes_on_the_results": {"notes": ["The relaxed crystal is itself among the listed phases, one from Alexandria.", "No lower state came from starting with parallel or opposed spins."]}, "run_times": {"relaxation_and_ground_state": ["The learned potential PET-MAD, first guess at the structure, which DFT may not use (9 atoms): 16 s on 4 vCPUs (AMD EPYC).", "Our DFT code, r²SCAN single point, 8 runs (9 atoms): from 12 s (144 k-points, light settings) to 31 s (144 k-points, spin-polarised, light settings) on 4 vCPUs (AMD EPYC), summing to 2.6 min.", "Our DFT code, r²SCAN single point, 4 runs: from 10 s (9 atoms, 432 k-points) to 23 s (18 atoms, 80 k-points, spin-polarised, light settings) on 16 vCPUs (AMD EPYC), summing to 69 s.", "Our DFT code, r²SCAN relaxation, 2 runs (9 atoms): 16 s (192 k-points, 7 steps) and 28 s (432 k-points, 6 steps) on 16 vCPUs (AMD EPYC).", "Our DFT code, r²SCAN single point with band energies (9 atoms, 240 k-points, bands at 298 k-points): 19 s on 16 vCPUs (AMD EPYC).", "Our DFT code, r²SCAN single point with density of states (9 atoms, 100 k-points, 800-point k-mesh for the density of states): 15 s on 16 vCPUs (AMD EPYC).", "Our DFT code, r²SCAN+SOC single point with density of states (9 atoms, 100 k-points, 800-point k-mesh for the density of states): 42 s on 16 vCPUs (AMD EPYC).", "Together these used 62 vCPU-minutes."]}}